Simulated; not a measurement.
{"formula": "Er", "space_group": "P6_3/mmc", "property": "the elastic constants, and the bulk, shear and Young's moduli", "method": {"name": "small strains, starting from the crystal as relaxed in BLYP", "program": "our DFT code", "run_in": "BLYP", "as_run": ["Our DFT code strained the relaxed crystal, in BLYP."], "in_general": "The cell is strained slightly along each independent direction, its atoms are relaxed, and the elastic constants are read from the stresses, in the ground state's own method and magnetic order. The moduli are Hill's means for a dense polycrystal at 0 K. They say how a perfect crystal gives at first, and nothing of when it yields or breaks. Our DFT code, VASP or ABINIT gives the forces and stresses, and our own scripts fit the constants to them. Outside our DFT code they also relax the atoms, and they correct VASP's stress for its cutoff.", "caveats": ["Our PAW files hold the 4f electrons of Er in the core, as those of a trivalent ion, so its 4f moments and levels are left out unless a method treats that shell by name."]}, "notes": ["Our DFT code strained the relaxed crystal, in BLYP."], "values": {"bulk_modulus_in_GPa": 43, "shear_modulus_in_GPa": 27, "Young's_modulus_in_GPa": 67}, "structure": {"cell": {"a": 3.616, "c": 5.598}, "sites": [["Er", "2c", "1/3", "2/3", 0.25]], "relaxed_in": "BLYP", "starting_structure": "a measured one from the Crystallography Open Database"}, "notes_on_the_results": {"notes": ["Elastic constants in GPa (atoms relaxed under strains of about 2%, x along a and y in the plane of a and b): C₁₁ = 78.0, C₁₂ = 24.3, C₁₃ = 24.0, C₃₃ = 83.1, C₄₄ = 26.4.", "A polycrystal, by Hill's mean: bulk modulus 42.6 GPa, shear modulus 27.0 GPa, Young's modulus 67.0 GPa, Poisson's ratio 0.24."]}, "run_times": {"this_calculation": ["Our DFT code, BLYP relaxation in a fixed cell for the elastic constants, 2 runs (2 atoms, 7,935 k-points, 1 step): 3 to 4 s each on 4 vCPUs (AMD EPYC).", "Our DFT code, BLYP relaxation in a fixed cell for the elastic constants, 2 runs (2 atoms, 7,935 k-points, 3 steps): 21 to 24 s each on 16 vCPUs.", "Together these used 12 vCPU-minutes."]}}